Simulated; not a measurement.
{"formula": "Ca4MgSi2N6", "space_group": "Fddd", "property": "point defect", "of": {"defect": "Mg on Ca's site", "site": ["Ca", "16g", 0.125, 0.125, 0.2876]}, "method": {"name": "r²SCAN supercell at one k-point, searched from several starting structures in PBEsol, relaxed in VASP, given its energies by single points in our DFT code, corrected for its size, and set against HSE06's band edges", "program": "VASP 6.6.1 for the supercells' structures, with our DFT code for their energies, our DFT code for the band edges and the permittivity, and pydefect 0.10.1 for the correction", "known_error": "This sort of defect wasn't checked systematically, but donors' levels deeper than 0.1 eV were 0.4 eV from measured ones on average, and anion vacancies' 0.6 eV; formation energies were 0.5 eV off for Schottky and Frenkel pairs, nearly all in halides, and a like calculation of neutral oxygen vacancies was 0.8 eV off. All those tests but the oxygen vacancies' had VASP's energies for the supercells, and not our DFT code's. The cells weren't relaxed again in our DFT code, which would usually change the energies only slightly."}, "notes": ["N₂ is taken as no richer than at 1000 K and 1 bar, and all else is at 0 K.", "An electron that might trap itself beside it wasn't sought. Only the nearest neighbours are listed, so longer bonds may be left out. HSE06 often makes so wide a gap too narrow, by a few tenths of an eV or, in the widest, by over 2 eV, so levels may lie further from one edge or both than is given, and one just inside the true gap may be missed. The edges' error also passes into the formation energies of charged states, and of those with a shallow or localised carrier.", "The remaining notes are on the crystal's structure and ground state.", "The gap in r²SCAN is typically 20 to 30% too narrow, by our tests."], "caution": "Some of these results are doubtful; see the notes after them.", "structure": {"origin_choice": 2, "cell": {"a": 7.559, "b": 9.624, "c": 19.273}, "sites": [["Ca", "16g", 0.125, 0.125, 0.2876], ["Ca", "16g", 0.125, 0.125, 0.4729], ["Mg", "8a", 0.125, 0.125, 0.125], ["Si", "16e", 0.4682, 0.125, 0.125], ["N", "16f", 0.125, 0.4852, 0.125], ["N", "32h", 0.0884, 0.371, 0.4481]], "relaxed_in": "r²SCAN", "starting_structure": "a guess, made by putting other elements into another crystal's structure, and relaxing or resizing it with learned potentials"}, "values": {"host_band_gap_eV": 3.65, "stable_charges": [0], "transition_levels": [], "formation_energy_with_fermi_level_at_valence_band_top_eV": {"0": 0.66}, "formation_energy_with_fermi_level_in_mid_gap_eV": 0.66, "growth_for_these_energies": {"favours_the_defect": "most", "chemical_potentials_from_elements_at_0_K_eV": {"Mg": -0.98, "Ca": -1.33}, "in_equilibrium_with": ["solid CaSiN₂ from our own calculations", "solid CaMg₃SiN₄ from the Materials Project"]}, "opposite_growth": {"chemical_potentials_from_elements_at_0_K_eV": {"Mg": -0.06, "Ca": -0.3}, "in_equilibrium_with": ["solid Ca₅Si₂N₆ from the Materials Project"], "adds_to_formation_energy_eV": 0.11}}, "ground_state": {"method": "r²SCAN", "program": "our DFT code", "energy_above_hull_meV_per_atom": 0, "magnetic_order": "none"}, "notes_on_the_results": {"notes": ["Charges from +2 to −2 were calculated, in a supercell of 78 atoms whose images lie 9.6 Å apart. There, at one mean-value k-point, away from Γ, VASP relaxed 16 defect structures with PBEsol, and then, with r²SCAN, the best at each charge that the defect held. A relaxation stops, often at its first step in the second functional, once it is predicted to gain under 4 meV more in the first or 8 meV in the second, and that gain is counted. One that runs out of steps may have up to 50 meV left. The size correction (after Kumagai and Oba) uses a static permittivity of 13 to 35 by axis. Of two sites it is on the one that is lowest at a charge of 0, by 0.24 eV in PBEsol. Its other charges were started only there, and on another site its levels may differ.", "Aligned by the mean electrostatic potential, HSE06's valence-band top lies 0.52 eV below r²SCAN's, and its conduction-band bottom 0.07 eV above r²SCAN's, whose gap is 3.05 eV with the supercell's settings. Unless it is said below, a deep level stays put while those edges move, so its depth changes by that edge's shift.", "The formation energies and levels are from single points in our DFT code with r²SCAN, at the same k-point, on the structures that VASP relaxed: the perfect cell's and the defect's at a charge of 0, and also as the trapped hole distorts it. The elements' energies are our DFT code's too, as the chemical potentials are. The structures, the spins, the orbitals that decide which states count and the relaxation that follows a capture are VASP's. So are r²SCAN's own gap and band edges above, and the energy by which the perfect crystal traps a carrier, which therefore compares only roughly with the energies here.", "At a charge of 0, it has 4 N at 2.11 to 2.25 Å, where Ca had 6 N at 2.36 to 2.74 Å (of which 2 N are now 3.06 Å away), and lies 0.4 Å off the site. At a charge of +1 the defect has the localised hole. 41% of its orbital is on one N, with 36% in all on four more N nearby. The first N's 2 bonds to Si, of 1.79 Å, lengthen by 0.01 Å, and its 3 bonds to Ca, of 2.61 to 2.87 Å, lengthen by between 0.07 and 0.13 Å.", "The following capture's numbers are only for information, and aren't settled, since the energy of one of its two charges isn't. At a charge of +1 the defect can capture an electron from the conduction-band bottom, which frees 3.41 eV. The atoms then move, by 1.8 amu^½ Å in mass-weighted distance, and give 0.72 eV to phonons, so the emission peaks at 2.69 eV. Of that relaxation, 0.28 eV is the correction for the cell's size, mostly for the ions' polarisation beyond it. The motion and its forces are only those within the cell. By the forces that set off that motion, the phonons' mean energy is 67 meV, and so the Huang–Rhys factor is 11. That makes the band 0.52 eV wide at half its height in the cold, and 0.56 eV at 300 K. The two states' parabolas cross 2.5 eV up, which is the classical barrier to capture without light. Any error in HSE06's gap passes into these energies.", "A hole traps itself beside it by 0.23 eV, and in the perfect crystal by perhaps 0.16 eV, both by VASP, so the defect hardly binds it, and the energy and levels at a charge of +1 aren't counted.", "These numbers aren't settled, and are only for information. With the Fermi level at the valence-band top, the formation energy came out at 0.42 eV at a charge of +1. A localised carrier's energy is from an orbital of the distorted cell without it, and moves with its band edge from r²SCAN to HSE06. Counted from the valence-band top, the runs put the level (+1/0) at 0.24 eV."]}, "run_times": {"this_property": ["Our DFT code, r²SCAN single point (26 atoms, 32 k-points): 11 s on 4 vCPUs (AMD EPYC).", "Our DFT code, HSE06 single point with band energies (26 atoms, 3×3×3 k-mesh, bands at 4 k-points): 97 s on 16 vCPUs (AMD EPYC).", "Our DFT code, r²SCAN single point with band energies (26 atoms, 63 k-points, bands at 4 k-points): 18 s on 4 vCPUs (AMD EPYC).", "Our DFT code, r²SCAN DFPT Γ-point phonons, permittivity and Born charges with their ground state (26 atoms, 32 k-points, further k-points of its own for the field's response): 43 s on 16 vCPUs (AMD EPYC).", "pydefect, finite-size charge corrections, 17 runs: 3 to 6 s each on 4 vCPUs (AMD EPYC), summing to 56 s.", "Our DFT code, r²SCAN single point, 3 runs (78 atoms, 1 k-point): 43 to 63 s each on 4 vCPUs (Intel Xeon), summing to 2.7 min.", "Our DFT code, r²SCAN single point with band energies (26 atoms, 63 k-points, bands at 13 k-points): 48 s on 4 vCPUs (Intel Xeon).", "Its runs, timed or not, include those on the perfect crystal, and any on an element, but not those behind its hull of competing phases."]}}